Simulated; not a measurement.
{"formula": "Cs3Rb4NaCl8", "space_group": "R-3m", "property": "spin–orbit splittings at the band edges", "method": {"name": "r²SCAN with spin–orbit coupling", "program": "dft", "known_error": "In our tests on 11 semiconductors with no atom heavier than tellurium, r²SCAN's split-off energies were typically 5% under the measured ones (in Carrier and Wei, arXiv:cond-mat/0403409), while its gaps are usually too narrow, and its spin splittings have had only one test against measurement (Sakano et al., arXiv:1205.3005)."}, "notes": ["The bands, and so the gap, were made self-consistent with spin–orbit coupling, with no atom moved.", "The crystal has an inversion, which with time reversal keeps every level twofold, so no band's spins are split.", "The remaining notes are on the crystal's structure and ground state.", "The gap of a halide in r²SCAN+rVV10 is typically 25 to 35% too narrow, by our tests."], "values": {"r²SCAN_gap_without_the_coupling_eV": 5.38, "r²SCAN_gap_with_the_coupling_eV": 5.32, "valence_top_at": "Γ", "conduction_bottom_at": "Γ", "valence_spin_splitting_meV": 0, "valence_spin_splitting_coefficient_α_eV_Å": 0, "conduction_spin_splitting_meV": 0, "conduction_spin_splitting_coefficient_α_eV_Å": 0}, "structure": {"cell": {"a": 9.356, "c": 22.849}, "sites": [["Cs", "9d", 0.5, 0, 0.5], ["Rb", "3a", 0, 0, 0], ["Rb", "9e", 0.5, 0, 0], ["Na", "3b", 0, 0, 0.5], ["Cl", "6c", 0, 0, 0.2561], ["Cl", "18h", 0.1543, 0.8457, 0.5825]], "relaxed_in": "r²SCAN+rVV10", "starting_structure": "a calculated one from the Alexandria database"}, "ground_state": {"method": "r²SCAN+rVV10", "program": "dft", "energy_above_hull_meV_per_atom": 59, "magnetic_order": "none"}, "notes_on_the_results": {"notes": ["Without the coupling, neither edge is a threefold level that lies clear of the other bands, so no split-off energy is given.", "The remaining notes are on the crystal's structure and ground state.", "The crystal's relaxation began in space group C2/m with 16 atoms in the primitive cell, and ended within 0.03 Å of the higher symmetry of space group R-3m."]}, "run_times": {"this_property": ["r²SCAN single point (16 atoms, 16 k-points): 21 s on 4 vCPUs (Intel Xeon).", "r²SCAN single point (16 atoms, 4×4×4 k-mesh): 13 s on 16 vCPUs (Intel Xeon).", "r²SCAN single point with band energies, 2 runs (16 atoms, 16 k-points): 8 s (bands at 20 k-points) and 12 s (bands at 68 k-points) on 16 vCPUs (Intel Xeon).", "r²SCAN+SOC single point with band energies (16 atoms, 16 k-points, with a search for the band edges over many further k-points): 36 s on 16 vCPUs (Intel Xeon).", "Together these used 20 vCPU-minutes."]}}